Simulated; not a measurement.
{"formula": "Sc4NiIr3", "space_group": "I4/mmm", "property": "electric field gradients and quadrupole couplings", "method": {"name": "r²SCAN", "program": "dft", "known_error": "These runs use the DFT code's usual PAW data, as the ground state did."}, "notes": ["The gradients are for atoms at rest. Vzz is the tensor's principal value of largest size. A coupling is the size of eQVzz/h, for the isotope's tabulated quadrupole moment Q (Stone, IAEA, INDC(NDS)-0833, 2021). A site's number counts its element's sites in the structure's order.", "Spin–orbit coupling is left out, which can move the gradients at and beside Ir. In our tests it moved some heavy elements' by next to nothing, and Bi's in Bi₂Se₃ by over half.", "The gradients are those of the magnetic state, whose order, uneven filling of the orbitals or slight distortion can give a site a gradient or an asymmetry that the structure's symmetry forbids. Where it makes a site's atoms differ, the largest is given. An NQR line leaves out the hyperfine field of that order, which would split it."], "caution": "Some of these results are doubtful; see the notes after them.", "structure": {"cell": {"a": 4.492, "c": 12.987}, "sites": [["Sc", "8g", 0, 0.5, 0.1239], ["Ni", "2a", 0, 0, 0], ["Ir", "2b", 0, 0, 0.5], ["Ir", "4e", 0, 0, 0.2493]], "relaxed_in": "r²SCAN", "starting_structure": "a calculated one from the Alexandria database"}, "values": {"sites": {"Sc": {"Vzz_1e21_V_per_m2": 1.02, "asymmetry": 0.12, "isotope": "45Sc", "quadrupole_coupling_size_MHz": 5.4, "highest_NQR_line_MHz": 1.16}, "Ni": {"Vzz_1e21_V_per_m2": null}, "Ir1": {"Vzz_1e21_V_per_m2": 1.54, "asymmetry": 0.11, "Vzz_axis": "along c", "isotope": "191Ir", "quadrupole_coupling_size_MHz": 30.3, "highest_NQR_line_MHz": 15.2}, "Ir2": {"Vzz_1e21_V_per_m2": 3.78, "asymmetry": 0.01, "Vzz_axis": "along c", "isotope": "191Ir", "quadrupole_coupling_size_MHz": 74.5, "highest_NQR_line_MHz": 37.2}}}, "ground_state": {"method": "r²SCAN", "program": "dft", "energy_above_hull_meV_per_atom": 3, "magnetic_order": "antiferromagnetic", "kind_of_order_is_decided_in_this_method": false}, "notes_on_the_results": {"notes": ["In 10²¹ V/m², Vzz comes out as −0.37 (asymmetry 0.06) at Ni. That isn't given as a value, since it changes much with the k-points.", "At Ir1, a coarser mesh of k-points changes the gradient by 19%.", "By Löwdin's projections in the DFT code, Ir1's d orbitals hold 8.17 electrons, and dxy + dx²−y² − (dxz + dyz)/2 − dz² is +0.01, with z along the axis of Vzz; Ir2's d orbitals hold 8.12 electrons, and dxy + dx²−y² − (dxz + dyz)/2 − dz² is −0.05, with z along the axis of Vzz. These counts move charge from anions to cations, so they compare only between sites with like neighbours, and to about 0.03 electron. A positive imbalance makes Vzz more positive, but uneven p orbitals, which aren't counted, often outweigh it.", "The gradient at Ir1 and Ir2 is less sure than the known error says.", "At Sc, a coarser mesh of k-points may change the gradient by up to a quarter, or by 0.04 × 10²¹ V/m² where it is small.", "The remaining notes are on the crystal's structure and ground state.", "The magnetic order is undecided, since the lowest states are too close to rank with confidence. Only some starts reach its moments, and DFT often gives such a metal moments that the real one lacks, so this one's may not be real."]}, "run_times": {"this_property": ["r²SCAN single point with electric field gradients (16 atoms, 784 k-points, spin-polarised): 7.3 min on 16 vCPUs (Intel Xeon).", "r²SCAN single point with electric field gradients on a coarser k-mesh as a check (16 atoms, 400 k-points, spin-polarised): 2.2 min on 16 vCPUs (Intel Xeon).", "r²SCAN single point (16 atoms, 400 k-points, spin-polarised): 76 s on 16 vCPUs (AMD EPYC).", "Together these used 2.9 vCPU-hours."]}}